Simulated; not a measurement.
{"formula": "AgAlSi3O8", "space_group": "P-1", "property": "band gap under pressure", "method": {"name": "r²SCAN, from cells of slightly less and more volume with the shape and atoms relaxed, at 0 K", "program": "dft", "known_error": "In our tests of r²SCAN on nine mostly stiff crystals without moments, the gap's dE/d ln V was on average 1.0 eV from the measured one and its dE/dP 7 meV per GPa, though a soft crystal's error per GPa can be many times that."}, "notes": ["The remaining notes are on the crystal's structure and ground state.", "r²SCAN puts Cu's and Ag's filled d levels too high, so such a compound's gap is typically 0.8 to 1.5 eV too narrow, and can close."], "caution": "Some of these results are doubtful; see the notes after them.", "structure": {"cell": {"a": 7.18, "b": 7.504, "c": 7.762, "alpha": 114.36, "beta": 108.44, "gamma": 99.65}, "sites": [["Ag", "2i", 0.1583, 0.2852, 0.2653], ["Al", "2i", 0.2044, 0.8412, 0.1758], ["Si", "2i", 0.24, 0.1877, 0.8182], ["Si", "2i", 0.3094, 0.5874, 0.8043], ["Si", "2i", 0.3629, 0.8064, 0.5649], ["O", "2i", 0.0379, 0.1293, 0.8571], ["O", "2i", 0.1804, 0.703, 0.9202], ["O", "2i", 0.2264, 0.339, 0.7166], ["O", "2i", 0.262, 0.9798, 0.6606], ["O", "2i", 0.2812, 0.7174, 0.3182], ["O", "2i", 0.2783, 0.6095, 0.5969], ["O", "2i", 0.3855, 0.0952, 0.3071], ["O", "2i", 0.4433, 0.3113, 0.0425]], "relaxed_in": "r²SCAN", "starting_structure": "a calculated one from the Materials Project"}, "values": {"gap_slope_with_pressure_meV_per_GPa": -9.7, "gap_slope_with_log_volume_eV": 0.71, "least_direct_gap_slope_with_log_volume_eV": 0.96, "hydrostatic_bulk_modulus_GPa": 73.3}, "ground_state": {"method": "r²SCAN", "program": "dft", "energy_above_hull_meV_per_atom": 16, "band_gap_eV": 3.47, "magnetic_order": "none"}, "notes_on_the_results": {"notes": ["With 2% less and more volume (steps of 0.02 in ln V), and the shape and atoms relaxed, the pressure changes by +1.52 and −1.41 GPa, which is a bulk modulus of 73.3 GPa. Each 1% of volume changes a by 0.19%, b by 0.17% and c by 0.33%, and the angles too.", "The r²SCAN gap changes by −11 meV when squeezed and by +17 meV when stretched, so dE/d ln V is 0.71 eV and dE/dP is −9.7 meV per GPa.", "The least direct gap changes by −17 meV when squeezed and by +22 meV when stretched, so its dE/d ln V is 0.96 eV and its dE/dP is −13.1 meV per GPa.", "A slope of under 1 eV in the volume is within the method's error, so even its sign is unsure."]}, "run_times": {"this_property": ["r²SCAN relaxation in a fixed cell, 11 runs (26 atoms, 150 k-points): from 43 s (5 steps) to 2.3 min (6 steps) on 16 vCPUs (Intel Xeon), summing to 13 min.", "r²SCAN single point with band energies, 3 runs (26 atoms, 36 k-points, bands at 36 k-points): 10 to 15 s each on 16 vCPUs (Intel Xeon), summing to 35 s.", "Together these used 3.7 vCPU-hours."]}}